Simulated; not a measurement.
{"formula": "Rb4HCl2F", "space_group": "P2/m", "property": "effective masses", "method": {"name": "r²SCAN+rVV10 without spin–orbit coupling or phonons, as the bare bands' conductivity masses, averaged over each edge's carriers at 300 K", "program": "The DFT code and BoltzTraP2 26.3.1", "known_error": "We have no test on bands as narrow as its holes', whose masses depend strongly on the functional, and whose real carriers often hop as small polarons, while in our tests the electrons' masses of 12 semiconductors were 8% off HSE06's."}, "notes": ["A carrier's mass is the harmonic mean over directions.", "The distance to the next band is the least at one k-point, among the states within 0.1 eV of the edge.", "A density-of-states mass gives the effective density of states at 300 K, and can lie under the conductivity mass where a band isn't parabolic.", "Values are capped at 50 mₑ. A heavier mass is only rough, and the interpolation's noise can make it far too light.", "Coordinates of k are in the reciprocal axes of the conventional cell.", "The remaining notes are on the crystal's structure and ground state.", "The gap in r²SCAN+rVV10 is typically 20 to 30% too narrow, by our tests."], "values": {"electron_mass_mₑ": 1.1, "electron_masses_by_direction_mₑ": {"along b": 0.67, "at 9° from [101]": 1.1, "at 9° from [10−1]": 2.6}, "electron_density_of_states_mass_mₑ": 1.6, "effective_density_of_conduction_states_at_300_K_per_cm3": 5.2e+19, "conduction_bottom_at": "zone-boundary point k = (0.5, 0, 0)", "distance_to_the_next_conduction_band_eV": 0.46, "hole_mass_mₑ": 8.1, "hole_masses_by_direction_mₑ": {"along b": 3.4, "at 5° from [10−1]": 16, "at 6° from [101]": "over 50"}, "hole_density_of_states_mass_mₑ": 7.3, "effective_density_of_valence_states_at_300_K_per_cm3": 4.9e+20, "valence_top_at": "zone-boundary point k = (0.5, 0.5, 0)", "distance_to_the_next_valence_band_eV": 1.85}, "structure": {"cell": {"a": 7.492, "b": 4.329, "c": 7.576, "beta": 109.23}, "sites": [["Rb", "2m", 0.2683, 0, 0.7856], ["Rb", "2n", 0.2468, 0.5, 0.2173], ["H", "1a", 0, 0, 0], ["Cl", "1f", 0, 0.5, 0.5], ["Cl", "1g", 0.5, 0, 0.5], ["F", "1e", 0.5, 0.5, 0]], "relaxed_in": "r²SCAN+rVV10", "starting_structure": "a calculated one from the Alexandria database"}, "ground_state": {"method": "r²SCAN+rVV10", "program": "dft", "energy_above_hull_meV_per_atom": 27, "magnetic_order": "none"}, "notes_on_the_results": {"notes": ["Holes, whose edge lies at the zone-boundary point k = (0.5, 0.5, 0): 3.44 mₑ along b, 15.8 at 5° from [10−1] and 66 at 6° from [101], with a harmonic mean of 8.12. Their density-of-states mass, with all bands and valleys, is 7.29 mₑ. At the edge's own wavevector, the next band lies 1.97 eV lower. Among the states within 0.1 eV of the edge, that vertical distance falls to about 1.85 eV."]}, "run_times": {"this_property": ["r²SCAN+rVV10 single point with band energies, 5 runs (8 atoms, 48 k-points): from 5 s (bands at 258 k-points) to 9 s (bands at 320 k-points) on 16 vCPUs (Intel Xeon), summing to 36 s.", "BoltzTraP2, band interpolation and Boltzmann transport (8 atoms, 2 bands, 576 irreducible k-points): 4 s on 4 vCPUs (Intel Xeon).", "Together these used 9.9 vCPU-minutes."]}}